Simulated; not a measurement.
{"formula": "CdAl2Te4", "space_group": "I-4", "property": "point defect", "of": {"defect": "Si on Al's site", "site": ["Al", "2b", 0, 0, 0.5]}, "method": {"name": "DD-RSH-CAM supercell at one k-point, with the atoms held where r²SCAN+rVV10 left them after a search in PBEsol, and corrected for its size", "program": "VASP 6.6.1, with our DFT code for the band gap and the permittivities, and pydefect 0.10.1 for the correction", "known_error": "Seventeen donors' levels were 0.19 eV from measured ones on average, but the six deeper than 0.1 eV were 0.4 off and the worst 1.7."}, "notes": ["Charges from +1 to −1 were calculated, in a supercell of 56 atoms whose images lie 12.4 Å apart. There, at one mean-value k-point, away from Γ, VASP relaxed eleven defect structures with PBEsol, and then, with r²SCAN+rVV10, the best at each charge that the defect held. A relaxation stops, often at its first step in the second functional, once it is predicted to gain under 4 meV more in the first or 8 meV in the second, and that gain is counted. One that runs out of steps may have up to 50 meV left. The size correction (after Kumagai and Oba) uses a static permittivity of 9.5 to 9.6 by axis. Of two sites it is on the one that is lowest at a charge of +1, by 0.04 eV in PBEsol. Its other charges were started only there, and on another site its levels may differ.", "Only the nearest neighbours are listed, so longer bonds may be left out.", "The remaining notes are on the crystal's structure and ground state.", "The gap in r²SCAN+rVV10 is typically 20 to 30% too narrow, by our tests.", "With spin–orbit coupling a gap in r²SCAN+rVV10 is usually too narrow, so it needn't be nearer the real one than the gap without."], "caution": "Some of these results are doubtful; see the notes after them.", "values": {"host_band_gap_eV": 2.89, "stable_charges": [1, 0, -1], "transition_levels": [{"charges": "+1/0", "above_valence_band_eV": 1.97, "below_conduction_band_eV": 0.92}, {"charges": "0/-1", "above_valence_band_eV": 2.12, "below_conduction_band_eV": 0.77}]}, "structure": {"cell": {"a": 6.193, "c": 11.782}, "sites": [["Cd", "2a", 0, 0, 0], ["Al", "2b", 0, 0, 0.5], ["Al", "2c", 0, 0.5, 0.25], ["Te", "8g", 0.2261, 0.2455, 0.6378]], "relaxed_in": "r²SCAN+rVV10", "starting_structure": "a calculated one from the Materials Project"}, "ground_state": {"method": "r²SCAN+rVV10", "program": "our DFT code", "energy_above_hull_meV_per_atom": 0, "magnetic_order": "none"}, "notes_on_the_results": {"notes": ["VASP then ran DD-RSH-CAM on three of the defect's structures and on the perfect cell, with the atoms held. Those are the states that were stable in r²SCAN or might become so, and the hybrid hasn't tested any other charge. The valence-band top is the perfect cell's highest level, moved by r²SCAN's step from its k-point to the true top, and the gap of 2.9 eV is DD-RSH-CAM's by our DFT code. These values leave out spin–orbit coupling, which narrows the ground state's gap by 0.26 eV. DD-RSH-CAM's share of exact exchange falls from 100% at short range to 14% at long range, which is the inverse of the crystal's electronic permittivity, and is half way between at 0.4 Å.", "As the Fermi level rises through the gap, the defect's charge goes from +1 to 0, then −1. (+1/0) lies 1.97 eV above the valence-band top and 0.92 eV below the conduction-band bottom. (0/−1) lies 2.12 eV above the valence-band top and 0.77 eV below the conduction-band bottom.", "Counting from the valence-band top, the study from r²SCAN+rVV10's energies, in HSE06's gap of 2.6 eV, has (+1/0) at 1.76 eV; (0/−1) at 1.97 eV. That puts (+1/0) 0.81 eV and (0/−1) 0.60 eV below HSE06's conduction-band bottom.", "At a charge of +1, it has 4 Te at 2.55 Å, where Al had 4 Te at 2.63 Å. At a charge of 0, with one unpaired electron and 86% of the atoms' spin on one Si and four Te, it has 4 Te at 2.63 to 2.67 Å, where Al had 4 Te at 2.63 Å. At a charge of −1, it has 4 Te at 2.71 to 2.87 Å, where Al had 4 Te at 2.63 Å, and lies 0.4 Å off the site.", "The charge 0 is stable by only 0.08 eV, which is within this method's error, so it may not be stable at all."]}, "run_times": {"this_property": ["Our DFT code, r²SCAN DFPT permittivity and Born charges with their ground state (7 atoms, 75 k-points, 7×7×7 k-mesh for the density and further k-points of its own for the field's response): 80 s on 4 vCPUs (AMD EPYC 9R45).", "Our DFT code, RPA@r²SCAN dielectric matrix at one q-point with its ground state (7 atoms, 4 k-points, 942 empty bands, 150 eV screening cutoff): 25 s on 16 vCPUs (AMD EPYC).", "Our DFT code, DD-RSH-CAM single point (7 atoms, 4×4×4 k-mesh): 57 s on 16 vCPUs (AMD EPYC).", "Our DFT code, DD-RSH-CAM's screened stand-in single point with band energies (7 atoms, 4×4×4 k-mesh, bands at 2 k-points): 57 s on 16 vCPUs (Intel Xeon).", "Our DFT code, r²SCAN single point, 2 runs (7 atoms): 9 s (4×4×4 k-mesh) and 17 s (200 k-points) on 4 vCPUs (AMD EPYC).", "Our DFT code, r²SCAN single point with band energies, 2 runs (7 atoms, 4×4×4 k-mesh): 11 s (bands at 26 k-points) and 18 s (bands at 62 k-points) on 4 vCPUs (AMD EPYC).", "Our DFT code, HSE06 single point with band energies (7 atoms, 4×4×4 k-mesh, bands at 2 k-points): 56 s on 16 vCPUs (AMD EPYC).", "Our DFT code, r²SCAN single point with band energies (7 atoms, 75 k-points, bands at 4 k-points): 9 s on 4 vCPUs (Intel Xeon 6975P-C).", "Our DFT code, r²SCAN DFPT Γ-point phonons, permittivity and Born charges with their ground state (7 atoms, 75 k-points, 7×7×7 k-mesh for the density and further k-points of its own for the field's response): 2.2 min on 4 vCPUs (AMD EPYC 9R45).", "pydefect, finite-size charge corrections, 12 runs: 2 to 4 s each on 4 vCPUs, summing to 33 s.", "Its runs, timed or not, include those on the perfect crystal, and the semilocal search for the defect's structures."]}}